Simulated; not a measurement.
{"reaction": "WFCl5 → WFCl4 + Cl", "what": "Loss of Cl from pentachlorofluorotungsten as a radical, in the gas", "about": "Each species is calculated as one uncharged molecule in vacuum, in its lowest form found, whatever its form in a real solid, liquid or vapour. Molecules are chosen to fill series, and some have never been made.", "series": ["Loss of Cl from WCl5Z as a radical, in the gas", "Loss of Cl from WClₙF₆₋ₙ as a radical, in the gas"], "method": {"program": "The DFT code, in Gaussian basis sets, with all electrons and scalar relativity (X2C).", "structures": "Shapes, conformers and spins were searched with the learned potential OrbMol-v2. The lowest few of each spin were then relaxed in PBE0-D3(BJ), which also gave the harmonic vibrations. That used x2c-TZVPPall on C and H, and the energies' basis on other atoms.", "energies": "Single points on those structures, each with a search for lower electronic states, in x2c-TZVPPall (quadruple zeta from K on) with added diffuse functions, and with no counterpoise correction. Open shells are unrestricted, and so is a singlet where that lowers it. Each species has the spin that is lowest in ωB97M-V, which is the main method. ωB97M(2) is a double hybrid. Its second-order term can fail badly for a partly filled d shell, above all in the first row.", "CCSD(T)": "On restricted Hartree–Fock orbitals, in x2c-TZVPPall, plus MP2's change on going to x2c-QZVPPall with added diffuse functions. Hf to Hg instead have cc-pwCVTZ-PP and cc-pwCVQZ-PP, with core potentials. The valence is correlated, with any shells just under it, and the rest is frozen. It isn't extrapolated to a complete basis.", "thermal_terms": "An ideal gas at 1 bar, of rigid rotors with PBE0-D3(BJ)'s unscaled harmonic vibrations. The entropy of modes under about 100 cm⁻¹ is damped by Grimme's formula. Only one conformer counts, so entropies and free energies of floppy molecules are rough. All the methods share these terms, and the spin–orbit shift.", "charges_and_bond_orders": "Intrinsic charges and spin populations come from the DFT code's own form of intrinsic atomic orbitals, and bond orders are Wiberg–Mayer indices in similar orbitals.", "spin_orbit_coupling": "Its shift is that of self-consistent two-component PBE0, in a triple-zeta basis with spin–orbit core potentials on heavy atoms. A light degenerate radical has its first-order lowering instead, and a free F, Cl or Br atom has its hydride's shift plus that lowering (an atom's from the DFT code's built-in PBE atom)."}, "check_against_measurements": "On 30 measured transition metals' bond enthalpies (nearly all to F, Cl or methyl, and none of them to Zr or Hf), ωB97M-V is off by a mean of 18 kJ/mol (4.8%), and passes the marks that were set beforehand. Its changes between like molecules are 23% off, and 47 of the 49 clear ones have the right sign. The other methods' mean errors are PBE0-D3(BJ) 3.7%, r²SCAN-D4 6.2%, ωB97M(2) 5.3%, CCSD(T) 3.8% on 25. CCSD(T)'s leaves out 1 case with a free Cu atom or opposed spins, withheld by a rule made after this check showed that such values can be far off.", "check_of_the_search": "Of 139 random reactions that were searched again, with 2.5 times the effort and other random starts, 0 of 263 species and 2 of 32 saddles came out over 4 kJ/mol lower. The largest fall in a barrier was 41 kJ/mol (13%). The reaction enthalpies moved by a mean of 0.1 kJ/mol (0.04%). That leaves out 1 whose repeat hadn't ended.", "products_less_reactants": {"enthalpy_at_298_K_kJ_per_mol": {"ωB97M-V": 194.5, "PBE0-D3(BJ)": 222.0, "r²SCAN-D4": 251.3, "ωB97M(2)": 216.5, "CCSD(T)": 207.5}, "agreement": "The 5 values agree on its sign. They span 57 kJ/mol, or 29% of ωB97M-V's.", "its_parts_kJ_per_mol": {"ωB97M-V electronic energy": 204.7, "spin–orbit shift": -8.4, "PBE0-D3(BJ) zero-point energy": -4.0, "heating to 298 K": 2.2}, "PBE0-D3(BJ)_entropy_at_298_K_J_per_mol_K": 150, "ωB97M-V_Gibbs_energy_at_1_bar_kJ_per_mol": {"298 K": 150, "500 K": 120, "700 K": 89}, "D3(BJ)_dispersion's_part_of_PBE0's_value_kJ_per_mol": 11.0}, "the_broken_bond_in_PBE0-D3(BJ)": {"ligand": "Cl", "distances_Å": {"W–Cl": 2.28}, "bond_order": 0.94, "relaxed_force_constant_N_per_m": 235, "ligand's_intrinsic_charge_e": -0.23, "ligand's_Bader_charge_e": -0.43, "electronic_energy_to_part_the_unrelaxed_fragments_kJ_per_mol": 327, "their_relaxation_afterwards_kJ_per_mol": {"the rest": -94, "the ligand": 0}}, "ceilings_on_the_rate": {"method": "A rough ceiling, as no path was searched: the equilibrium constant, times the rate at which the two products would rejoin if every collision of hard spheres 5 Å across did so, and at most kT/h. A barrier to rejoining, a change of spin or the need to line up makes the real rate lower, perhaps by powers of ten. It's the forward rate alone, in the high-pressure limit, so a small molecule at a reactor's pressure can be far slower, and a surface far faster. The rates aren't checked against measurements, and an error of 10 kJ/mol changes one 8-fold at 300 °C. The methods share their entropies, whose error can be tenfold too, and isn't in the spread.", "200 °C": {"log10_of_the_rate_per_s": {"ωB97M-V": -3.8, "PBE0-D3(BJ)": -6.8, "r²SCAN-D4": -10.1, "ωB97M(2)": -6.2, "CCSD(T)": -5.2}, "spread_across_methods_in_powers_of_ten": 6.3, "in_ωB97M-V": {"set_by": "the products' parting", "ΔH_kJ_per_mol": 194, "log10_of_the_prefactor_of_exp(−ΔH/RT)_per_s": 17.6}}, "300 °C": {"log10_of_the_rate_per_s": {"ωB97M-V": -0.1, "PBE0-D3(BJ)": -2.6, "r²SCAN-D4": -5.3, "ωB97M(2)": -2.1, "CCSD(T)": -1.3}, "spread_across_methods_in_powers_of_ten": 5.2, "in_ωB97M-V": {"set_by": "the products' parting", "ΔH_kJ_per_mol": 194, "log10_of_the_prefactor_of_exp(−ΔH/RT)_per_s": 17.6}}, "400 °C": {"log10_of_the_rate_per_s": {"ωB97M-V": 2.5, "PBE0-D3(BJ)": 0.4, "r²SCAN-D4": -1.9, "ωB97M(2)": 0.8, "CCSD(T)": 1.5}, "spread_across_methods_in_powers_of_ten": 4.4, "in_ωB97M-V": {"set_by": "the products' parting", "ΔH_kJ_per_mol": 194, "log10_of_the_prefactor_of_exp(−ΔH/RT)_per_s": 17.6}}}, "species": [{"species": "WFCl5", "name": "pentachlorofluorotungsten", "formula": "Cl5FW", "spin": "singlet", "starts_relaxed": {"by the learned potential": 16, "by DFT, until clearly higher": 3}, "in_PBE0-D3(BJ)": {"bonds_to_the_centre": [{"ligand": "F", "count": 1, "distances_Å": {"W–F": 1.85}, "bond_order": 0.77, "relaxed_force_constant_N_per_m": 431, "ligand's_intrinsic_charge_e": -0.4}, {"ligand": "Cl", "count": 1, "distances_Å": {"W–Cl": 2.268}, "bond_order": 1.01, "relaxed_force_constant_N_per_m": 252, "ligand's_intrinsic_charge_e": -0.23}, {"ligand": "Cl", "count": 4, "distances_Å": {"W–Cl": 2.28}, "bond_order": 0.94, "relaxed_force_constant_N_per_m": 235, "ligand's_intrinsic_charge_e": -0.23}], "angles_degrees": {"Cl–W–Cl": [90, 91, 177], "Cl–W–F": [89, 180]}, "centre's_charge_e": {"intrinsic": 1.53, "Bader": 2.78}, "dipole_moment_D": 0.74, "highest_filled_level_eV": -9.17, "orbital_gap_eV": 3.93, "zero_point_energy_kJ_per_mol": 24.1, "entropy_at_298_K_J_per_mol_K": 419, "strongest_harmonic_infrared_bands_[cm⁻¹,km/mol]": [[175, 49], [242, 32], [362, 44], [381, 353], [663, 128]], "atoms_Å": "W 0.000 0.000 0.000; F -0.531 -0.145 1.767; Cl 0.650 0.178 -2.165; Cl 0.344 -2.253 -0.023; Cl 2.136 0.318 0.727; Cl -2.169 -0.327 -0.619; Cl -0.377 2.244 0.130"}}, {"species": "WFCl4", "name": "tetrachlorofluorotungsten", "formula": "Cl4FW", "spin": "doublet", "⟨S²⟩_in_ωB97M-V": 0.754, "starts_relaxed": {"by the learned potential": 16, "by DFT, until clearly higher": 7}, "in_PBE0-D3(BJ)": {"bonds_to_the_centre": [{"ligand": "F", "count": 1, "distances_Å": {"W–F": 1.815}, "bond_order": 0.86, "relaxed_force_constant_N_per_m": 487, "ligand's_intrinsic_charge_e": -0.38}, {"ligand": "Cl", "count": 2, "distances_Å": {"W–Cl": 2.299}, "bond_order": 0.87, "relaxed_force_constant_N_per_m": 236, "ligand's_intrinsic_charge_e": -0.33}, {"ligand": "Cl", "count": 2, "distances_Å": {"W–Cl": 2.225}, "bond_order": 1.08, "relaxed_force_constant_N_per_m": 294, "ligand's_intrinsic_charge_e": -0.21}], "angles_degrees": {"Cl–W–Cl": [91, 111, 176], "Cl–W–F": [88, 124]}, "centre's_charge_e": {"intrinsic": 1.47, "Bader": 2.47}, "centre's_intrinsic_spin_population": 0.82, "dipole_moment_D": 0.51, "highest_filled_level_eV": -7.11, "orbital_gap_eV": 2.67, "zero_point_energy_kJ_per_mol": 20.1, "entropy_at_298_K_J_per_mol_K": 403, "strongest_harmonic_infrared_bands_[cm⁻¹,km/mol]": [[145, 13], [273, 18], [375, 162], [420, 111], [716, 107]], "atoms_Å": "W 0.000 0.000 0.000; F -1.016 -0.423 -1.443; Cl -0.987 -1.762 1.099; Cl 2.029 -0.826 0.394; Cl 0.884 1.721 -1.242; Cl -0.618 1.411 1.606"}}, {"species": "Cl", "name": "chlorine atom", "formula": "Cl", "smiles": "[Cl]", "spin": "doublet", "⟨S²⟩_in_ωB97M-V": 0.752}], "run_times": ["search over shapes, conformers and spins, with the learned potential OrbMol-v2, 2 runs (6 to 7 atoms): 24 to 25 s each on 4 vCPUs (AMD EPYC).", "PBE0-D3(BJ) relaxations and vibrations, in the DFT code (7 atoms): 438 s on 8 vCPUs (AMD EPYC).", "single points in four functionals, with PBE0's charges and bond orders, in the DFT code (7 atoms): 83 s on 8 vCPUs (AMD EPYC).", "PBE0-D3(BJ) relaxations and vibrations, in the DFT code, 2 runs (1 to 6 atoms): 5 to 2,304 s each on 4 vCPUs (AMD EPYC, Intel Xeon).", "single points in four functionals, with PBE0's charges and bond orders, in the DFT code, 2 runs (1 to 6 atoms): 7 to 161 s each on 4 vCPUs (AMD EPYC, Intel Xeon).", "PBE0 single points without and with spin–orbit coupling, in the DFT code, 3 runs (2 to 7 atoms): 3 to 62 s each on 4 vCPUs (AMD EPYC).", "CCSD(T) in a triple-zeta basis, and MP2 in a quadruple-zeta one, in the DFT code, 2 runs (6 to 7 atoms): 104 to 526 s each on 16 vCPUs (AMD EPYC).", "CCSD(T) in a triple-zeta basis, and MP2 in a quadruple-zeta one, in the DFT code (1 atoms): 4 s on 4 vCPUs (AMD EPYC).", "PBE0-D3(BJ) single points of the two unrelaxed fragments, in the DFT code (6 atoms): 36 s on 4 vCPUs (AMD EPYC)."]}